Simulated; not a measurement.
{"formula": "Mg2FePtO6", "space_group": "R3", "property": "electric field gradients and quadrupole couplings", "method": {"name": "r²SCAN+U (U = 2.5 eV on Fe)", "program": "dft", "known_error": "In our tests on 74 crystals, none a known magnet or with a U, 83 quadrupole couplings lay typically 10% from the measured ones, but small ones can be far off, and in four salts with nearly degenerate d orbitals Fe's Mössbauer splittings were mostly 1.6 to 3 times too large."}, "notes": ["The gradients are for atoms at rest. Vzz is the tensor's principal value of largest size. A coupling is the size of eQVzz/h, for the isotope's tabulated quadrupole moment Q (Stone, IAEA, INDC(NDS)-0833, 2021). A site's number counts its element's sites in the structure's order.", "Spin–orbit coupling is left out, which can move the gradients at and beside Pt. In our tests it moved some heavy elements' by next to nothing, and Bi's in Bi₂Se₃ by over half.", "The gradients are those of the magnetic state, whose order, uneven filling of the orbitals or slight distortion can give a site a gradient or an asymmetry that the structure's symmetry forbids. Where it makes a site's atoms differ, the largest is given. An NQR line leaves out the hyperfine field of that order, which would split it.", "The remaining notes are on the crystal's structure and ground state.", "r²SCAN+U can choose the wrong magnetic order, or give one to a crystal that really has none."], "caution": "Some of these results are doubtful; see the notes after them.", "structure": {"cell": {"a": 5.125, "c": 13.794}, "sites": [["Mg", "3a", 0, 0, 0], ["Mg", "3a", 0, 0, 0.2838], ["Fe", "3a", 0, 0, 0.488], ["Pt", "3a", 0, 0, 0.7968], ["O", "9b", 0.0207, 0.6503, 0.0579], ["O", "9b", 0.0319, 0.3575, 0.5527]], "relaxed_in": "r²SCAN+U (U = 2.5 eV on Fe)", "starting_structure": "a calculated one, made by putting other elements into a structure from the Materials Project or the Crystallography Open Database and relaxing it with the learned potential PET-OMat"}, "values": {"sites": {"Mg1": {"Vzz_1e21_V_per_m2": 1.08, "asymmetry": 0.0, "Vzz_axis": "along c", "isotope": "25Mg", "quadrupole_coupling_size_MHz": 5.22, "highest_NQR_line_MHz": 1.57}, "Mg2": {"Vzz_1e21_V_per_m2": 0.42, "asymmetry": 0.0, "Vzz_axis": "along c", "isotope": "25Mg", "quadrupole_coupling_size_MHz": 2.0, "highest_NQR_line_MHz": 0.599}, "Fe": {"Vzz_1e21_V_per_m2": 1.75, "asymmetry": 0.0}, "Pt": {"Vzz_1e21_V_per_m2": null}, "O1": {"Vzz_1e21_V_per_m2": 9.11, "asymmetry": 0.92, "isotope": "17O", "quadrupole_coupling_size_MHz": 5.64, "highest_NQR_line_MHz": 1.51}, "O2": {"Vzz_1e21_V_per_m2": 9.29, "asymmetry": 0.72, "isotope": "17O", "quadrupole_coupling_size_MHz": 5.75, "highest_NQR_line_MHz": 1.59}}}, "ground_state": {"method": "r²SCAN+U", "program": "dft", "energy_above_hull_meV_per_atom": 59, "magnetic_order": "ferromagnetic"}, "notes_on_the_results": {"notes": ["In 10²¹ V/m², Vzz comes out as +6.83 (asymmetry 0.00) at Pt. That isn't given as a value, since it's what is left of large parts that cancel, on which our codes have disagreed.", "At Fe, O1 and O2, a coarser mesh of k-points may change the gradient by up to a quarter, or by 0.04 × 10²¹ V/m² where it is small.", "Where the asymmetry is near 1, Vzz's sign and axis say little.", "The remaining notes are on the crystal's structure and ground state.", "The Fe ions lie on a symmetry axis and, by a rough count from the net moment, may have their d level partly filled. Uniform strains that split it led to no clearly lower state, but no run started from a Jahn–Teller distortion that alternates from ion to ion. So r²SCAN+U could have missed a gap that needs such a distortion, or an order of the orbitals or charges.", "The electrons with a U may settle in several states, and this is the lowest that a search found in this cell.", "The crystal comes out as a metal with its U, which suits insulators: a U favours moments, and an order of charges or orbitals that would open a gap can be missed."]}, "run_times": {"this_property": ["r²SCAN+U single point with electric field gradients, 2 runs (10 atoms, spin-polarised): 74 s (2,000 k-points) and 2.4 min (16×16×16 k-mesh) on 16 vCPUs (AMD EPYC)."]}}